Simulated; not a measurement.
{"formula": "Ca3CuGa3Sn2", "space_group": "P-62m", "property": "relaxed structure and formation energy", "method": {"name": "r²SCAN", "program": "dft", "known_error": "On alloys and other crystals with few anions or none in our tests, it missed measured formation enthalpies by 0.05 eV per atom and volumes by 1.5% on average. Its competing phases and elements may have used any of our builds. Put on one zero, their energies agreed within 0.13 meV per atom in nine of ten, but about one magnetic run in fifty ended in another state."}, "notes": ["The values with spin–orbit coupling rest on a further run, with no atom moved. All the others leave it out.", "The hull is built from a list of measured and predicted phases of these elements, in the same method. Most of those were relaxed by a learned potential and then loosely by DFT, which in a few left the potential's cell as it was.", "In our tests the cohesive energies of 22 transition metals missed by 0.4 eV per atom on average, and a compound carries its elements' errors in proportion.", "The states at the Fermi level are averaged over about 0.1 eV.", "The formation energy is relative to fcc Ca, fcc Cu, α-Ga and grey Sn.", "Our list of phases has no other structure of this formula, so none was compared.", "r²SCAN puts grey tin, the reference for Sn, about 0.1 eV per atom too far below white tin, the metal (against the real difference in Mehl et al., arXiv:2010.07168). So a metal's formation energy can be about 0.1 eV too high for each Sn atom, as our fit to measured intermetallics also finds, with a wide scatter. That changes its energy above the hull only where elemental Sn is a competing phase."], "structure": {"cell": {"a": 7.276, "c": 4.44}, "sites": [["Ca", "3f", 0.4007, 0, 0], ["Cu", "1a", 0, 0, 0], ["Ga", "3g", 0.7766, 0, 0.5], ["Sn", "2d", "1/3", "2/3", 0.5]], "relaxed_in": "r²SCAN", "before_relaxation": {"source": "a guess, made by putting other elements into a known structure and scaling its cell", "space_group": "P-62m", "cell": {"a": 7.252, "c": 4.596}, "sites": [["Ca", "3f", 0.4285, 0, 0], ["Cu", "1a", 0, 0, 0], ["Ga", "3g", 0.7614, 0, 0.5], ["Sn", "2d", "1/3", "2/3", 0.5]]}}, "values": {"formation_energy_eV_per_atom": -0.477, "energy_above_hull_meV_per_atom": 94, "cohesive_energy_eV_per_atom": 3.28, "band_gap_eV": 0.0, "states_at_fermi_level_per_eV_per_atom": 0.23, "unenhanced_sommerfeld_coefficient_mJ_per_K2_per_mol_of_atoms": 0.55, "density_g_per_cm3": 5.14, "volume_Å3_per_atom": 22.62, "magnetic_order": "none", "formation_energy_with_spin_orbit_eV_per_atom": -0.478, "band_gap_with_spin_orbit_eV": 0.0, "states_at_fermi_level_with_spin_orbit_per_eV_per_atom": 0.23, "dimensions_of_bonding": 3, "is_polar": false, "nearest_neighbours_Å": {"Cu–Ga": 2.75, "Ga–Sn": 2.91, "Ca–Cu": 2.92}, "neighbours": {"Ca": "1 Cu at 2.92 Å, 4 Sn at 3.14 Å and 6 Ga (4 at 3.37 and 2 at 3.52 Å)", "Cu": "6 Ga at 2.75 Å and 3 Ca at 2.92 Å", "Ga": "2 Cu at 2.75 Å, 2 Ga at 2.81 Å, 2 Sn at 2.91 Å and 6 Ca (4 at 3.37 and 2 at 3.52 Å)", "Sn": "3 Ga at 2.91 Å and 6 Ca at 3.14 Å"}, "shortest_distances_of_other_pairs_Å": {"Ca–Ca": 3.85}, "lowest_mixture_of_other_formulas": [{"formula": "CaGa2", "space_group": "P6_3/mmc", "share_of_atoms": 0.296, "formation_energy_eV_per_atom": -0.601, "structure_is_from": "the Materials Project"}, {"formula": "CaSn", "space_group": "Cmcm", "share_of_atoms": 0.272, "formation_energy_eV_per_atom": -0.75, "structure_is_from": "the Materials Project"}, {"formula": "CaGaSn", "space_group": "P6_3/mmc", "share_of_atoms": 0.259, "formation_energy_eV_per_atom": -0.595, "structure_is_from": "the Materials Project"}, {"formula": "CaCu9Ga4", "space_group": "I4/mcm", "share_of_atoms": 0.173, "formation_energy_eV_per_atom": -0.201, "structure_is_from": "Alexandria"}], "energy_above_that_mixture_meV_per_atom": 94}, "notes_on_the_results": {"notes": ["DFT reaches this structure both by itself and after a learned potential has taken the relaxation's first steps. No distortion of lower symmetry was looked for, except any that an order of spins or orbitals brings, so the crystal may be unstable against one.", "No moments survive from a start with parallel spins.", "Its electrons could fill whole bands, but these overlap the next by at least 1.40 eV."]}, "run_times": {"relaxation_and_ground_state": ["The learned potential PET-MAD, first guess at the structure, which DFT may not use (9 atoms): 12 s on 4 vCPUs (AMD EPYC).", "r²SCAN single point, 5 runs (9 atoms): from 10 s (200 k-points, light settings) to 23 s (539 k-points) on 4 vCPUs, summing to 86 s.", "r²SCAN relaxation, 2 runs (9 atoms, 5 steps): 20 s (96 k-points) and 23 s (225 k-points) on 4 vCPUs.", "r²SCAN relaxation (9 atoms, 539 k-points, 4 steps): 14 s on 16 vCPUs (AMD EPYC).", "r²SCAN single point with band energies (9 atoms, 324 k-points, bands at 116 k-points): 13 s on 16 vCPUs (AMD EPYC).", "r²SCAN single point with density of states (9 atoms, 112 k-points, 896-point k-mesh for the density of states): 24 s on 4 vCPUs (AMD EPYC).", "r²SCAN+SOC single point with density of states (9 atoms, 112 k-points, 896-point k-mesh for the density of states): 38 s on 16 vCPUs (AMD EPYC).", "Together these used 28 vCPU-minutes."]}}